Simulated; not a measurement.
{"formula": "K3Ta2AsS11", "space_group": "Cc", "property": "relaxed structure and ground state", "method": {"name": "revPBE", "program": "dft", "in_general": "The crystal is relaxed with density functional theory in a plane-wave PAW code, using revPBE, a GGA functional, with spin. DFT starts from a learned potential's guess (PET-MAD or PET-OMat) where that lies near the starting structure, and from the starting structure too where the guess goes far. A few collinear magnetic orders are tried wherever a moment survives, and the relaxation keeps the starting symmetry unless such an order lowers it. All this is at 0 K, for perfectly ordered crystals, without zero-point energy, spin–orbit coupling, a Hubbard U or long-range dispersion forces."}, "values": {"volume_Å3_per_atom": 31.37, "density_g_per_cm3": 2.82, "formation_energy_eV_per_atom": -0.805, "band_gap_eV": 1.89, "least_direct_gap_eV": 1.96, "magnetic_order": "none"}, "structure": {"cell": {"a": 14.804, "b": 14.394, "c": 10.141, "beta": 99.16}, "sites": [["K", "4a", 0, 0.0483, 0], ["K", "4a", 0.1518, 0.3402, 0.7759], ["K", "4a", 0.2901, 0.0395, 0.6289], ["Ta", "4a", 0.2187, 0.2115, 0.294], ["Ta", "4a", 0.3977, 0.3012, 0.1212], ["As", "4a", 0.4801, 0.1833, 0.8646], ["S", "4a", 0.0363, 0.1425, 0.7056], ["S", "4a", 0.1117, 0.2641, 0.0976], ["S", "4a", 0.132, 0.3003, 0.4442], ["S", "4a", 0.1744, 0.0657, 0.3348], ["S", "4a", 0.23, 0.1973, 0.052], ["S", "4a", 0.2952, 0.4356, 0.0638], ["S", "4a", 0.3025, 0.3871, 0.2591], ["S", "4a", 0.3416, 0.2473, 0.4854], ["S", "4a", 0.3898, 0.1846, 0.3232], ["S", "4a", 0.4075, 0.3213, 0.8778], ["S", "4a", 0.4375, 0.1343, 0.0624]], "relaxed_in": "revPBE", "starting_structure": "a measured one from the Crystallography Open Database", "before_relaxation": {"space_group": "Cc", "cell": {"a": 14.257, "b": 12.415, "c": 9.451, "beta": 100.12}, "sites": [["K", "4a", 0, 0.0671, 0], ["K", "4a", 0.1236, 0.4172, 0.7559], ["K", "4a", 0.2477, 0.0752, 0.6657], ["Ta", "4a", 0.2015, 0.2287, 0.2781], ["Ta", "4a", 0.3895, 0.2894, 0.094], ["As", "4a", 0.4659, 0.1484, 0.8279], ["S", "4a", 0.0386, 0.1686, 0.6828], ["S", "4a", 0.0967, 0.3052, 0.0686], ["S", "4a", 0.1202, 0.3489, 0.4289], ["S", "4a", 0.1321, 0.0787, 0.3321], ["S", "4a", 0.2045, 0.2043, 0.0201], ["S", "4a", 0.3028, 0.4581, 0.035], ["S", "4a", 0.3089, 0.4073, 0.2439], ["S", "4a", 0.336, 0.2475, 0.4804], ["S", "4a", 0.3691, 0.1612, 0.3073], ["S", "4a", 0.3999, 0.3108, 0.8359], ["S", "4a", 0.4057, 0.0947, 0.0237]]}}, "measured": ["The calculation began from the structure of COD 4101693 (Bera et al., Journal of the American Chemical Society, 2008, doi:10.1021/ja807928d)."], "notes_on_the_results": {"notes": ["Relaxed K₃Ta₂AsS₁₁: space group Cc, 34 atoms in the primitive cell, 31.37 Å³ per atom, 2.82 g/cm³", "Neighbours: K1 has 10 S at 3.40 to 3.99 Å [1 more S at 4.44 Å]. K2 has 8 S at 3.34 to 4.00 Å [3 more S at 4.53 to 4.58 Å]. K3 has 6 S at 3.22 to 3.94 Å and 1 As at 3.97 Å [2 more S at 4.20 to 4.22 Å]. Ta1 has 7 S (6 at 2.26 to 2.53 and 1 at 2.86 Å) [distorted TaS₇ pentagonal bipyramid]. Ta2 has 7 S at 2.24 to 2.89 Å [distorted TaS₇ pentagonal bipyramid]. As has 3 S (1 at 2.27, 1 at 2.28 and 1 at 2.31 Å) and 1 K at 3.97 Å. S1 has 1 Ta at 2.24 Å and 3 K (1 at 3.34, 1 at 3.40 and 1 at 3.44 Å). S2, S6 and S8 have 1 S at 2.09 to 2.11 Å, 1 Ta at 2.46 to 2.49 Å (S–S–Ta 65 to 66°) and 2 K at 3.46 to 3.75 Å. S3 has 1 As at 2.28 Å, 1 Ta at 2.50 Å (As–S–Ta 114°) and 1 K at 3.38 Å. S4 has 1 Ta at 2.26 Å and 4 K (2 at 3.22 to 3.27 and 2 at 3.68 to 3.93 Å). S5 has 1 S at 2.11 Å, 2 Ta at 2.49 and 2.89 Å and 3 K (1 at 3.52, 1 at 3.58 and 1 at 3.99 Å). S7 has 1 S at 2.09 Å, 2 Ta at 2.47 and 2.86 Å and 1 K at 3.62 Å. S9 has 1 S at 2.10 Å, 2 Ta at 2.53 and 2.66 Å and 2 K at 3.94 and 4.00 Å. S10 and S11 have 1 As at 2.27 to 2.31 Å, 1 Ta at 2.51 to 2.57 Å (As–S–Ta 91 to 93°) and 2 K at 3.46 to 3.77 Å. The shortest Ta–Ta distance is 3.64 Å.", "DFT ends in this structure from a learned potential's guess, which lay near the starting structure.", "Formation energy: −0.805 eV per atom, from bcc K (space group Im-3m), bcc Ta (space group Im-3m), grey As (space group R-3m) and orthorhombic S₈ (space group Fddd).", "Magnetism: no moments survive from a start with parallel spins.", "Band gap (revPBE): 1.89 eV, indirect, from Γ to a point near k = (0.82, 0, 0.36). The least direct gap is 1.96 eV, at a point near k = (0.67, 0, 0.33). Here k is in the reciprocal axes of the conventional cell."]}, "run_times": {"this_calculation": ["The learned potential PET-MAD, first guess at the structure, which DFT may not use (34 atoms): 16 s on 4 vCPUs (AMD EPYC).", "revPBE single point (34 atoms, 12 k-points, spin-polarised): 32 s on 4 vCPUs (AMD EPYC).", "revPBE single point (34 atoms, 48 k-points): 29 s on 16 vCPUs (AMD EPYC).", "revPBE relaxation, 2 runs (34 atoms, 12 k-points): 13 s (2 steps) and 48 s (16 steps) on 16 vCPUs (Intel Xeon).", "revPBE single point with band energies, 3 runs (34 atoms, 12 k-points): from 28 s (bands at 15 k-points) to 56 s (bands at 49 k-points) on 16 vCPUs (Intel Xeon), summing to 2.2 min.", "Together these used 62 vCPU-minutes."]}}